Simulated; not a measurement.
{"formula": "C12H8AgN3O3S", "space_group": "P-1", "property": "Bader charges", "method": {"name": "r²SCAN+rVV10, with Bader's analysis of the density", "program": "our DFT code", "known_error": "In our tests on over 100 crystals, our DFT code's and VASP's mean charges of an element differed by 0.01 e in the median, and by about 0.3 e at most, in perchlorates, where our DFT code's match a calculation with all the electrons."}, "notes": ["Sites are numbered by element in the order of the structure's list, and are given only where an element's atoms differ by 0.05 e or more.", "A Bader charge is not an oxidation state: in a salt it's usually smaller, and in an alloy it also counts how the atoms share the space.", "Our own script averages the atoms' charges, and gives any maximum of the density on a bond between two like atoms of a non-metal or metalloid to those atoms.", "The remaining notes are on the crystal's structure and ground state.", "r²SCAN+rVV10 puts Cu's and Ag's filled d levels too high, so such a compound's gap is typically 0.6 to 1.1 eV too narrow, and can close."], "structure": {"cell": {"a": 8.37, "b": 8.78, "c": 9.362, "alpha": 102.97, "beta": 113.65, "gamma": 101.59}, "sites": [["Ag", "2i", 0.17, 0.3468, 0.3688], ["C", "2i", 0.0653, 0.8172, 0.0141], ["C", "2i", 0.1073, 0.8194, 0.1764], ["C", "2i", 0.1759, 0.3935, 0.0445], ["C", "2i", 0.181, 0.9348, 0.9884], ["C", "2i", 0.2605, 0.9387, 0.3144], ["C", "2i", 0.3198, 0.2205, 0.6667], ["C", "2i", 0.3325, 0.0538, 0.126], ["C", "2i", 0.3517, 0.5275, 0.1399], ["C", "2i", 0.3711, 0.0567, 0.2872], ["C", "2i", 0.3982, 0.6524, 0.0792], ["C", "2i", 0.4366, 0.2199, 0.8214], ["C", "2i", 0.4809, 0.5333, 0.2941], ["O", "2i", 0.1079, 0.8182, 0.5679], ["O", "2i", 0.1432, 0.6201, 0.6691], ["O", "2i", 0.2487, 0.6566, 0.4969], ["N", "2i", 0.0945, 0.3054, 0.1077], ["N", "2i", 0.1671, 0.6985, 0.5785], ["N", "2i", 0.3592, 0.3435, 0.6112], ["H", "2i", 0.1484, 0.9306, 0.8625], ["H", "2i", 0.1899, 0.1219, 0.5858], ["H", "2i", 0.2893, 0.9379, 0.4375], ["H", "2i", 0.3048, 0.6509, 0.9578], ["H", "2i", 0.4237, 0.1487, 0.111], ["H", "2i", 0.3975, 0.1179, 0.8605], ["H", "2i", 0.4569, 0.4337, 0.3417], ["H", "2i", 0.4905, 0.1524, 0.3918], ["S", "2i", 0.0588, 0.3379, 0.83]], "relaxed_in": "r²SCAN+rVV10", "starting_structure": "a measured one from the Crystallography Open Database"}, "values": {"mean_charges_e": {"Ag": 0.66, "C": 0.14, "O": -0.58, "N": -0.57, "H": 0.09, "S": 0.35}, "charges_of_unlike_sites_e": {"C1": 0.46, "C2": -0.23, "C3": 0.47, "C4": -0.02, "C5": 0.01, "C6": 0.55, "C7": -0.03, "C8": 0.01, "C9": -0.04, "C10": -0.03, "C11": 0.0, "C12": 0.57, "N1": -1.27, "N2": 0.87, "N3": -1.3, "H1": 0.09, "H2": 0.12, "H3": 0.11, "H4": 0.11, "H5": 0.04, "H6": 0.08, "H7": 0.09, "H8": 0.1}, "mean_basin_volumes_Å3": {"Ag": 20.3, "C": 10.1, "O": 15.2, "N": 10.5, "H": 5.9, "S": 22.7}}, "ground_state": {"method": "r²SCAN+rVV10", "program": "our DFT code", "energy_above_hull_meV_per_atom": 382, "magnetic_order": "none"}, "notes_on_the_results": {"notes": ["The remaining notes are on the crystal's structure and ground state.", "Its volume ends 5% smaller than in the measured structure from which it began. The calculation leaves out thermal and zero-point expansion."]}, "run_times": {"this_property": ["Our DFT code, r²SCAN+rVV10 single point with Bader charges (56 atoms, 80 k-points): 43 s on 16 vCPUs (AMD EPYC)."]}}